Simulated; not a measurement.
{"formula": "YFe(AsO4)2", "space_group": "I-4m2", "property": "lattice thermal conductivity", "of": {"temperature_K": 300}, "method": {"name": "harmonic phonons by finite displacements in r²SCAN+U", "program": "Our DFT code for the forces and phonopy 4.13 for the interpolation, with our own scripts for the force constants and sums", "known_error": "In our tests of r²SCAN, 11 of 136 crystals with a measured structure had an imaginary mode, and in 7 crystals whose lowest mode was at 20i to 73i cm⁻¹, VASP's lay within 9 cm⁻¹ of it."}, "notes": ["Its magnetic state has less symmetry than its space group, as has any distortion that comes with it, which can split modes, and where it makes two kinds of one named point, the softer is listed.", "Wavevectors q are in the reciprocal axes of the conventional cell.", "The remaining notes are on the crystal's structure and ground state.", "In our tests on oxides, the gap in r²SCAN with a U missed measured ones by 0.5 eV on average, and was about as often too wide as too narrow.", "r²SCAN+U can choose the wrong magnetic order, or give one to a crystal that really has none."], "structure": {"cell": {"a": 6.857, "c": 6.149}, "sites": [["Y", "2a", 0, 0, 0], ["Fe", "2c", 0, 0.5, 0.25], ["As", "2b", 0, 0, 0.5], ["As", "2d", 0, 0.5, 0.75], ["O", "8i", 0.1902, 0, 0.6765], ["O", "8i", 0.3214, 0, 0.0631]], "relaxed_in": "r²SCAN+U (U = 2.5 eV on Fe)", "starting_structure": "a calculated one from the Alexandria database"}, "values": {"conductivity_W_per_m_K": null}, "ground_state": {"method": "r²SCAN+U", "program": "our DFT code", "energy_above_hull_meV_per_atom": 95, "magnetic_order": "antiferromagnetic"}, "notes_on_the_results": {"notes": ["No conductivity was calculated, since the Boltzmann equation needs every phonon to be real.", "There are imaginary modes at 1 of the 6 wavevectors that were calculated. The lowest calculated mode is 17i cm⁻¹ at q = (1/2, 1/2, 1/2). It has 53% of its kinetic energy on O and 46% on As. So the crystal would probably distort at 0 K, unless zero-point motion prevents it. Heat can make such a structure stable, which harmonic phonons can't show. The interpolation between the waves goes down to 41i cm⁻¹, which may be its own error."]}, "run_times": {"this_property": ["Our DFT code, r²SCAN+U single point, 97 runs (spin-polarised): from 24 s (24 atoms, 108 k-points) to 8.0 min (96 atoms, 36 k-points) on 16 vCPUs, summing to 2.5 h.", "Our DFT code, PBEsol+U single point (24 atoms, 32 k-points, spin-polarised): 23 s on 4 vCPUs (Intel Xeon).", "Our DFT code, PBEsol+U single point (24 atoms, 144 k-points, spin-polarised): 24 s on 16 vCPUs (Intel Xeon).", "Our DFT code, PBEsol+U relaxation (24 atoms, 32 k-points, spin-polarised, 6 steps): 17 s on 16 vCPUs (Intel Xeon).", "Our DFT code, PBEsol+U single point with band energies, 2 runs (24 atoms, 144 k-points, spin-polarised): 35 s (bands at 18 k-points) and 68 s (bands at 58 k-points) on 16 vCPUs (Intel Xeon).", "Our DFT code, PBEsol+U DFPT permittivity and Born charges with their ground state (24 atoms, 48 k-points, further k-points of its own for the field's response, spin-polarised): 73 s on 16 vCPUs (Intel Xeon).", "phonopy, phonon spectrum and thermal properties from given force constants (12 atoms): 7 s on 4 vCPUs (Intel Xeon).", "phonopy, phonon density of states from given force constants (12 atoms): 2 s on 4 vCPUs (AMD EPYC).", "Together these used 41 vCPU-hours."]}}